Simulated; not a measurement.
{"formula": "BaZr(PO4)2", "space_group": "C2/m", "property": "orbital make-up of the electronic states", "method": {"name": "r²SCAN, with Löwdin's projections of the states", "program": "our DFT code", "known_error": "In our tests on 61 crystals, our DFT code and VASP agreed within 0.05 eV on a centre and 1 point on a share nine times in ten, but another choice of orbitals often changes a share by 10 to 60% of itself, and typically moves a centre by 0.1 eV, or by 0.3 for an early metal's d and 0.7 for a metal's p."}, "notes": ["Our DFT code projects the states on free atoms' orbitals, made orthogonal by Löwdin's method, and our own script averages over energy, so counts and shares are approximate.", "A shell's centre is the mean energy of the middle 80% of its filled states, over all its element's atoms, and its marks are the means around their 10% and 90% points. Its count includes its share of the bonds, so a formally empty shell has one too.", "What a shell has below the lowest energy that is counted, as in the 2s bands of N, O and F, is left out, so its count can be short.", "Energies are from the valence-band top, and states are counted down to −12 eV, or −17 for Ba 5p. A shell may have gaps between its marks, so its centre is a mean and needn't be a level. Weight in a distant band can pull a mark far out, and the centre too.", "The shares of the highest filled and the lowest empty state are means over any states that are degenerate with them. Those within 0.3 eV can differ, since a flatter band nearby can outweigh that state.", "The rest of the states lies in shells that aren't named, such as most elements' outer s, or in no orbital, as between the atoms. Most metals' empty p shells aren't projected on, so their neighbours' counts and shares take in part of that weight.", "The empty d shell of Ba is projected on for the shares, and not for the counts.", "The d shell of Ba is wide enough to take in part of the neighbours' states, so its weight in the filled states can be too high.", "These states are calculated without spin–orbit coupling, which would split Ba 5p.", "The remaining notes are on the crystal's structure and ground state.", "The gap in r²SCAN is typically 20 to 30% too narrow, by our tests."], "structure": {"cell": {"a": 8.565, "b": 5.334, "c": 7.911, "beta": 93.41}, "sites": [["Ba", "2a", 0, 0, 0], ["Zr", "2c", 0, 0, 0.5], ["P", "4i", 0.3638, 0, 0.7209], ["O", "4i", 0.2287, 0, 0.5846], ["O", "4i", 0.3124, 0, 0.9002], ["O", "8j", 0.0351, 0.2645, 0.3093]], "relaxed_in": "r²SCAN", "starting_structure": "a calculated one from the Materials Project"}, "values": {"filled_shells": {"Ba 5p": {"electrons_per_atom": 6.0, "centre_eV": -10.17, "lower_mark_eV": -10.3, "upper_mark_eV": -9.5}, "Zr 4d": {"electrons_per_atom": 1.7, "centre_eV": -3.93, "lower_mark_eV": -7.3, "upper_mark_eV": -1.1}, "P 3p": {"electrons_per_atom": 1.0, "centre_eV": -4.73, "lower_mark_eV": -6.0, "upper_mark_eV": -2.2}, "O 2p": {"electrons_per_atom": 5.0, "centre_eV": -2.48, "lower_mark_eV": -5.9, "upper_mark_eV": -0.4}}, "shares_within_0.3_eV_of_the_valence_band_top_percent": {"O 2p": 97, "Ba 5d": 1, "the rest": 2}, "shares_within_0.3_eV_of_the_conduction_band_bottom_percent": {"Zr 4d": 81, "O 2p": 9, "P 3p": 3, "Ba 5d": 1, "the rest": 6}, "shares_of_the_highest_filled_state_percent": {"O 2p": 99, "the rest": 1}, "shares_of_the_lowest_empty_state_percent": {"Zr 4d": 79, "P 3p": 5, "O 2p": 5, "Ba 5d": 2, "the rest": 9}}, "ground_state": {"method": "r²SCAN", "program": "our DFT code", "energy_above_hull_meV_per_atom": 0, "magnetic_order": "none"}, "notes_on_the_results": {"notes": ["The highest energy at which Ba 5p holds most of the states is −10.09 eV, and the next band begins 1.95 eV above that."]}, "run_times": {"this_property": ["Our DFT code, r²SCAN single point with density of states, 2 runs (12 atoms, 144 k-points, 1,008-point k-mesh for the density of states): 11 to 13 s each on 16 vCPUs (AMD EPYC).", "Of these, the runs added for the analysis of the shells used 3.5 vCPU-minutes.", "Of these, the runs added for the analysis of the band edges used 2.9 vCPU-minutes."]}}